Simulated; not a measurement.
{"formula": "BaRh6SiSb3", "space_group": "P-6m2", "property": "Mössbauer parameters", "of": {"nucleus": "121Sb"}, "method": {"name": "r²SCAN", "program": "dft", "known_error": "In our tests its isomer shifts missed 16 measured ones by 0.5 mm/s on average, and its quadrupole couplings missed 83 measured ones of various elements, three of them Sb's, by 10% in the median."}, "notes": ["The parameters are for atoms at rest. Velocities are for the γ ray of 37.13 keV. The coupling is eQVzz, for the ground level's tabulated quadrupole moment Q of −543 mb (Stone, IAEA, INDC(NDS)-0833, 2021).", "The isomer shift is against InSb, from the density at the nucleus by a straight line that is fitted to the measured shifts of 16 sites. In our tests that line put InSb itself at +0.47 mm/s, and not at zero. How well it ranks similar crystals hasn't been tested.", "Spin–orbit coupling is left out, which can move the gradients at and beside Sb. In our tests it moved some heavy elements' by next to nothing, and Bi's in Bi₂Se₃ by over half."], "values": {"sites": {"Sb": {"isomer_shift_mm_per_s": 1.25, "quadrupole_coupling_mm_per_s": -5.21, "Vzz_1e21_V_per_m2": 11.9, "asymmetry": 0.47, "Vzz_axis": "at right angles to c"}}}, "structure": {"cell": {"a": 7.523, "c": 3.997}, "sites": [["Ba", "1a", 0, 0, 0], ["Rh", "3j", 0.5237, 0.4763, 0], ["Rh", "3k", 0.2124, 0.7876, 0.5], ["Si", "1c", "1/3", "2/3", 0], ["Sb", "3k", 0.8052, 0.1948, 0.5]], "relaxed_in": "r²SCAN", "starting_structure": "a calculated one from the Open Quantum Materials Database"}, "ground_state": {"method": "r²SCAN", "program": "dft", "energy_above_hull_meV_per_atom": 44, "magnetic_order": "none"}, "notes_on_the_results": {"notes": ["By Löwdin's projections, Sb's valence shell holds 1.49 s and 3.26 p electrons, of which the p orbital along the axis of Vzz holds 1.00 electrons, and the two across it 1.13 each on average. These counts move charge from anions to cations, so they compare only between sites with like neighbours, and to about 0.03 electron. In our tests an imbalance of under 0.2 electron followed the gradient poorly. In a few test crystals an s electron was worth about −19 mm/s of shift, and a p electron +1."]}, "run_times": {"this_property": ["r²SCAN single point with electric field gradients (11 atoms, 1,296 k-points): 16 s on 16 vCPUs (AMD EPYC).", "r²SCAN single point with electric field gradients (11 atoms, 637 k-points): 37 s on 4 vCPUs (AMD EPYC).", "r²SCAN single point (11 atoms, 637 k-points): 53 s on 4 vCPUs (AMD EPYC).", "Together these used 10 vCPU-minutes."]}}